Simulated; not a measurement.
{"formula": "Sc2NbGa3", "space_group": "Cmmm", "property": "Bader charges", "method": {"name": "r²SCAN, with Bader's analysis of the density", "program": "our DFT code", "known_error": "In our tests on over 100 crystals, our DFT code's and VASP's mean charges of an element differed by 0.01 e in the median, and by about 0.3 e at most, in perchlorates, where our DFT code's match a calculation with all the electrons."}, "notes": ["Sites are numbered by element in the order of the structure's list, and are given only where an element's atoms differ by 0.05 e or more.", "A Bader charge is not an oxidation state: in a salt it's usually smaller, and in an alloy it also counts how the atoms share the space.", "Our own script averages the atoms' charges, and gives any maximum of the density on a bond between two like atoms of a non-metal or metalloid to those atoms.", "Electrons between the atoms, as in an electride, count as an atom's unless the density has a maximum there."], "caution": "The crystal's structure or ground state is in some doubt; see the notes after the results.", "structure": {"cell": {"a": 4.204, "b": 12.568, "c": 3.991}, "sites": [["Sc", "4i", 0, 0.3352, 0], ["Nb", "2a", 0, 0, 0], ["Ga", "2c", 0.5, 0, 0.5], ["Ga", "4j", 0, 0.1621, 0.5]], "relaxed_in": "r²SCAN", "starting_structure": "a calculated one from the Alexandria database"}, "values": {"mean_charges_e": {"Sc": 1.35, "Nb": 0.33, "Ga": -1.01}, "charges_of_unlike_sites_e": {"Ga1": -0.84, "Ga2": -1.09}, "mean_basin_volumes_Å3": {"Sc": 11.6, "Nb": 18.6, "Ga": 21.2}}, "ground_state": {"method": "r²SCAN", "program": "our DFT code", "energy_above_hull_meV_per_atom": 122, "magnetic_order": "antiferromagnetic"}, "notes_on_the_results": {"notes": ["The remaining notes are on the crystal's structure and ground state.", "Only some starts reach its moments, and DFT often gives such a metal moments that the real one lacks, so this one's may not be real."]}, "run_times": {"this_property": ["Our DFT code, r²SCAN single point with Bader charges (12 atoms, 432 k-points, spin-polarised): 47 s on 16 vCPUs (Intel Xeon)."]}}